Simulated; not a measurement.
{"formula": "BaMgZn2Ga", "space_group": "Imm2", "property": "Bader charges", "method": {"name": "r²SCAN, with Bader's analysis of the density", "program": "our DFT code", "known_error": "In our tests on over 100 crystals, our DFT code's and VASP's mean charges of an element differed by 0.01 e in the median, and by about 0.3 e at most, in perchlorates, where our DFT code's match a calculation with all the electrons."}, "notes": ["Sites are numbered by element in the order of the structure's list, and are given only where an element's atoms differ by 0.05 e or more.", "A Bader charge is not an oxidation state: in a salt it's usually smaller, and in an alloy it also counts how the atoms share the space.", "Our own script averages the atoms' charges, and gives any maximum of the density on a bond between two like atoms of a non-metal or metalloid to those atoms.", "Electrons between the atoms, as in an electride, count as an atom's unless the density has a maximum there."], "structure": {"cell": {"a": 4.579, "b": 4.647, "c": 11.145}, "sites": [["Ba", "2a", 0, 0, 0], ["Mg", "2b", 0, 0.5, 0.2531], ["Zn", "2a", 0, 0, 0.6159], ["Zn", "2b", 0, 0.5, 0.7554], ["Ga", "2a", 0, 0, 0.3815]], "relaxed_in": "r²SCAN", "starting_structure": "a calculated one from the Alexandria database"}, "values": {"mean_charges_e": {"Ba": 1.19, "Mg": 1.34, "Zn": -0.66, "Ga": -1.22}, "charges_of_unlike_sites_e": {"Zn1": -0.92, "Zn2": -0.39}, "mean_basin_volumes_Å3": {"Ba": 27.8, "Mg": 9.0, "Zn": 25.6, "Ga": 30.6}}, "ground_state": {"method": "r²SCAN", "program": "our DFT code", "energy_above_hull_meV_per_atom": 60, "magnetic_order": "none"}, "run_times": {"this_property": ["Our DFT code, r²SCAN single point with Bader charges (5 atoms, 864 k-points): 30 s on 4 vCPUs (AMD EPYC)."]}}